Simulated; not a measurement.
{"formula": "Ba2GaTaO6", "space_group": "Fm-3m", "property": "vacancy", "of": {"defect": "Ga vacancy", "charge": 0}, "method": {"name": "r²SCAN supercell, relaxed in a fixed cell", "program": "dft", "known_error": "In 25 pure metals the vacancy's energy was 0.3 eV from the measured one on average and up to 1.1 eV off, and five vacancies other than O's in compounds with a gap were 0.2 to 1.1 eV too low; no alloy or metallic compound was checked, and of magnetic compounds only two oxides, whose O vacancies were 0.3 and 0.9 eV too high."}, "notes": ["It is in a supercell of 80 atoms that repeats every 11.4 Å.", "In the compound the chemical potential of Ga is at most its element's, and wherever it is lower, the vacancy costs less by as much.", "Only the neutral defect was calculated, though in a crystal with a gap a charged one may cost less.", "The values leave out spin–orbit coupling.", "The remaining notes are on the crystal's structure and ground state.", "In a wide-gap oxide of Ti, V, Nb, Ta, Mo or W, the gap in r²SCAN is typically 0 to 15% below the measured edge of absorption, by our tests.", "With spin–orbit coupling a gap in r²SCAN is usually too narrow, so it needn't be nearer the real one than the gap without."], "caution": "Some of these results are doubtful; see the notes after them.", "values": {"formation_energy_with_its_atom_put_in_its_element_eV": 9.48, "the_same_with_no_atom_moved_eV": 11.38, "element_as": "α-Ga (space group Cmce)", "change_of_net_moment_muB": 1.0}, "structure": {"cell": {"a": 8.062}, "sites": [["Ba", "8c", 0.25, 0.25, 0.25], ["Ga", "4a", 0, 0, 0], ["Ta", "4b", 0.5, 0.5, 0.5], ["O", "24e", 0.2518, 0, 0]], "relaxed_in": "r²SCAN", "starting_structure": "a calculated one from the Alexandria database"}, "ground_state": {"method": "r²SCAN", "program": "dft", "energy_above_hull_meV_per_atom": 0, "magnetic_order": "none"}, "notes_on_the_results": {"notes": ["Relaxing moves the nearest atoms: 6 O by between 0.46 Å inwards and 0.23 Å outwards. The distances that shorten by 0.4 Å or more, to under 3.6 Å, are 1 O–O from 2.87 to 1.33 Å and 2 O–O from 4.03 to 3.49 Å.", "The crystal's gap in r²SCAN is 4.46 eV, and the vacancy leaves 1.0 electrons in it, about 0.4 eV above the valence band, and 1.0 empty states in it, about 1.5 eV above the valence band. Further empty levels lie down to about 0.1 eV under the conduction band.", "Many real oxides, nitrides and halides trap a hole on one or two anions beside a cation's vacancy, and a functional without exact exchange tends to spread it. So such a vacancy's empty levels may lie much deeper in the gap, and nothing here shows that it is a shallow acceptor.", "One Ga lies 8.1 Å away, about as far as the supercell reaches, yet its bond to one O, which is 6.0 Å from the defect, goes from 2.03 to 2.16 Å. So the distortion may be that of the defect and its copies together, and a lone one's may differ. A learned potential (PET-OMat) gave DFT its first guess, and found no other low minimum by pushing the atoms around this vacancy. Two further starting structures for DFT had a new bond between two of the vacancy's anions, or one anion moved into the empty site. One of the first kind gave the lowest form. Also relaxed: the same site from its first guess, 0.32 eV higher (its largest move is O's 0.16 Å)."]}, "run_times": {"this_property": ["The learned potential PET-OMat, relaxations of a supercell with a vacancy (79 atoms, 1 defect position): 33 s on 16 vCPUs (Intel Xeon).", "r²SCAN relaxation in a fixed cell, 7 runs (2×2×2 k-mesh): from 13 s (79 atoms, 5 steps) to 92 s (79 atoms, spin-polarised, 9 steps) on 16 vCPUs, summing to 4.8 min.", "r²SCAN single point, 8 runs (79 atoms, spin-polarised): from 14 s to 47 s (both of those: 2×2×2 k-mesh) on 16 vCPUs, summing to 4.5 min.", "r²SCAN single point, 2 runs: 7 s (10 atoms, 128 k-points) and 18 s (79 atoms, 2×2×2 k-mesh) on 4 vCPUs (AMD EPYC).", "Together these used 2.6 vCPU-hours.", "Its runs, timed or not, include those on the perfect crystal, but not any shared ones behind its element's energy."]}}